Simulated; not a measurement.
{"formula": "La2BiO5", "space_group": "P2_1/c", "property": "lattice thermal conductivity", "of": {"temperature_K": 300}, "method": {"name": "harmonic phonons by finite displacements in r²SCAN", "program": "Our DFT code for the forces and phonopy 4.13 for the interpolation, with our own scripts for the force constants and sums", "known_error": "In our tests of r²SCAN, 11 of 136 crystals with a measured structure had an imaginary mode, and in 7 crystals whose lowest mode was at 20i to 73i cm⁻¹, VASP's lay within 9 cm⁻¹ of it."}, "notes": ["The electrons are smeared by 0.15 eV, which weakens any anomaly that comes from the Fermi surface.", "In a metal an imaginary mode can depend on the functional: in our test on a compound without moments, one of about 70i cm⁻¹ in r²SCAN was a real 75 in PBEsol.", "The k-points can move a metal's low modes far: in our tests a denser mesh raised one by half in one metal, and made a large imaginary one real in another.", "Wavevectors q are in the reciprocal axes of the conventional cell.", "The vibrations are calculated without spin–orbit coupling, which can shift them with such heavy atoms."], "caution": "Some of these results are doubtful; see the notes after them.", "structure": {"cell": {"a": 9.864, "b": 7.71, "c": 7.077, "beta": 106.83}, "sites": [["La", "4e", 0.0169, 0.1279, 0.24], ["La", "4e", 0.3573, 0.1294, 0.051], ["Bi", "4e", 0.3197, 0.6078, 0.0621], ["O", "4e", 0.0993, 0.626, 0.984], ["O", "4e", 0.1082, 0.1159, 0.9406], ["O", "4e", 0.2825, 0.1, 0.3512], ["O", "4e", 0.3287, 0.6787, 0.3731], ["O", "4e", 0.4472, 0.1052, 0.7547]], "relaxed_in": "r²SCAN", "starting_structure": "a calculated one from the Alexandria database"}, "values": {"conductivity_W_per_m_K": null}, "ground_state": {"method": "r²SCAN", "program": "our DFT code", "energy_above_hull_meV_per_atom": 82, "magnetic_order": "none"}, "notes_on_the_results": {"notes": ["No conductivity was calculated, since the Boltzmann equation needs every phonon to be real.", "The imaginary modes weren't calculated again with more k-points, although too few can make one where the bands are steep.", "There are imaginary modes at 8 of the 8 wavevectors that were calculated. The lowest calculated mode is 350i cm⁻¹ at q = (1/2, 0, 0). It has 96% of its kinetic energy on O. O moves furthest. So the crystal, as calculated, would distort at 0 K.", "The remaining notes are on the crystal's structure and ground state.", "The ground state's bands, in r²SCAN, touch or overlap only slightly, and that functional can close a real gap."]}, "run_times": {"this_property": ["Our DFT code, r²SCAN single point, 217 runs: from 20 s (32 atoms, 96 k-points) to 6.6 min (64 atoms, 48 k-points) on 16 vCPUs, summing to 10 h.", "phonopy, phonon spectrum and thermal properties from given force constants (32 atoms): 3 s on 4 vCPUs (Intel Xeon).", "phonopy, phonon density of states from given force constants (32 atoms): 2 s on 4 vCPUs (Intel Xeon).", "Together these used 162 vCPU-hours."]}}